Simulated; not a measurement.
{"formula": "K2Ga2As2O", "space_group": "C2/m", "property": "effective masses", "method": {"name": "r²SCAN without spin–orbit coupling or phonons, as the bare bands' conductivity masses, averaged over each edge's carriers at 300 K", "program": "The DFT code and BoltzTraP2 26.3.1", "known_error": "In our tests against HSE06 with spin–orbit coupling, r²SCAN's mean masses were 8% off for the electrons of 12 semiconductors and 13% off for the holes of nine, which were mostly too light."}, "notes": ["A carrier's mass is the harmonic mean over directions.", "The distance to the next band is the least at one k-point, among the states within 0.1 eV of the edge.", "Coordinates of k are in the reciprocal axes of the conventional cell.", "The remaining notes are on the crystal's structure and ground state.", "The gap in r²SCAN is typically 20 to 30% too narrow, by our tests."], "caution": "Some of these results are doubtful; see the notes after them.", "structure": {"cell": {"a": 12.035, "b": 3.997, "c": 7.67, "beta": 120.58}, "sites": [["K", "4i", 0.4469, 0, 0.691], ["Ga", "4i", 0.1721, 0, 0.0616], ["As", "4i", 0.1988, 0, 0.7514], ["O", "2a", 0, 0, 0]], "relaxed_in": "r²SCAN", "starting_structure": "a calculated one from the Alexandria database"}, "values": {"electron_mass_mₑ": 0.29, "electron_masses_by_direction_mₑ": {"along b": 0.12, "at 11° from a": 0.86, "at 11° from the normal to the ab plane": 1.0}, "electron_density_of_states_mass_mₑ": 0.7, "effective_density_of_conduction_states_at_300_K_per_cm3": 1.5e+19, "conduction_bottom_at": "near k = (1.11, 0, −0.28)", "distance_to_the_next_conduction_band_eV": 1.32, "hole_mass_mₑ": 0.57, "hole_masses_by_direction_mₑ": {"along b": 0.2, "at 15° from a": 3.8, "at 15° from the normal to the ab plane": 8.4}, "hole_density_of_states_mass_mₑ": 2.7, "effective_density_of_valence_states_at_300_K_per_cm3": 1.1e+20, "valence_top_at": "Γ", "distance_to_the_next_valence_band_eV": 0.01}, "ground_state": {"method": "r²SCAN", "program": "dft", "energy_above_hull_meV_per_atom": 6, "magnetic_order": "none"}, "notes_on_the_results": {"notes": ["A check of the slopes at some points suggests that the interpolation makes the holes about 8% too heavy."]}, "run_times": {"this_property": ["r²SCAN single point with band energies, 2 runs (7 atoms, 60 k-points): 9 s (bands at 104 k-points) and 19 s (bands at 2 k-points) on 4 vCPUs (Intel Xeon).", "r²SCAN single point with band energies, 4 runs (7 atoms, 60 k-points): from 4 s (bands at 246 k-points) to 9 s (bands at 320 k-points) on 16 vCPUs, summing to 24 s.", "BoltzTraP2, band interpolation and Boltzmann transport (7 atoms, 3 bands, 598 irreducible k-points): 7 s on 4 vCPUs (AMD EPYC).", "Together these used 8.7 vCPU-minutes."]}}